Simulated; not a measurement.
{"formula": "Na3La2YSe6", "space_group": "C2/m", "property": "Bader charges", "method": {"name": "r²SCAN+rVV10, with Bader's analysis of the density", "program": "our DFT code", "known_error": "In our tests on over 100 crystals, our DFT code's and VASP's mean charges of an element differed by 0.01 e in the median, and by about 0.3 e at most, in perchlorates, where our DFT code's match a calculation with all the electrons."}, "notes": ["A Bader charge is not an oxidation state: in a salt it's usually smaller, and in an alloy it also counts how the atoms share the space.", "Our own script averages the atoms' charges, and gives any maximum of the density on a bond between two like atoms of a non-metal or metalloid to those atoms.", "The remaining notes are on the crystal's structure and ground state.", "The gap in r²SCAN+rVV10 is typically 20 to 30% too narrow, by our tests."], "structure": {"cell": {"a": 18.441, "b": 4.269, "c": 8.456, "beta": 102.3}, "sites": [["Na", "2a", 0, 0, 0], ["Na", "4i", 0.3337, 0, 0.6672], ["La", "4i", 0.3352, 0, 0.171], ["Y", "2c", 0, 0, 0.5], ["Se", "4i", 0.16, 0, 0.5798], ["Se", "4i", 0.168, 0, 0.0796], ["Se", "4i", 0.5004, 0, 0.2673]], "relaxed_in": "r²SCAN+rVV10", "starting_structure": "a calculated one from the Alexandria database"}, "values": {"mean_charges_e": {"Na": 0.86, "La": 1.84, "Y": 1.98, "Se": -1.37}, "mean_basin_volumes_Å3": {"Na": 9.8, "La": 21.7, "Y": 15.5, "Se": 39.5}}, "ground_state": {"method": "r²SCAN+rVV10", "program": "our DFT code", "energy_above_hull_meV_per_atom": 8, "magnetic_order": "none"}, "run_times": {"this_property": ["Our DFT code, r²SCAN+rVV10 single point with Bader charges (12 atoms, 135 k-points): 13 s on 16 vCPUs (Intel Xeon)."]}}